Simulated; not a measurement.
{"formula": "ZnS", "space_group": "F-43m", "property": "point defect", "of": {"defect": "Cl on S's site"}, "method": {"name": "r²SCAN supercell at one k-point, searched from several starting structures in PBEsol, corrected for its size, and set against HSE06's band edges, with the energies of the states that are stable or nearly so from a larger supercell of 128 atoms", "program": "VASP 6.6.1, with our DFT code for the band edges and the permittivity, and pydefect 0.10.1 for the correction", "known_error": "Twenty donors' levels were 0.15 eV from measured ones on average, but the seven deeper than 0.1 eV were 0.4 off and the worst 1.4; formation energies were 0.5 eV off for Schottky and Frenkel pairs, nearly all in halides, and a like calculation of neutral oxygen vacancies was 0.8 eV off; those tests had no larger supercell."}, "notes": ["Charges from +1 to −1 were calculated, in a supercell of 54 atoms whose images lie 11.4 Å apart. There, at one mean-value k-point, away from Γ, VASP relaxed nine defect structures with PBEsol, and then, with r²SCAN, the best at each charge that the defect held. A relaxation stops, often at its first step in the second functional, once it is predicted to gain under 4 meV more in the first or 8 meV in the second, and that gain is counted. One that runs out of steps may have up to 50 meV left. The size correction (after Kumagai and Oba) uses a static permittivity of 8.5.", "The remaining notes are on the crystal's structure and ground state.", "The gap in r²SCAN is typically 20 to 30% too narrow, by our tests."], "caution": "Some of these results are doubtful; see the notes after them.", "values": {"host_band_gap_eV": 3.37, "stable_charges": [1, 0, -1], "transition_levels": [{"charges": "+1/0", "above_valence_band_eV": 3.33, "below_conduction_band_eV": 0.04, "kind": "shallow donor"}, {"charges": "0/-1", "above_valence_band_eV": 3.36, "below_conduction_band_eV": 0.01}], "formation_energy_with_fermi_level_at_valence_band_top_eV": {"+1": -1.41, "0": 1.92, "-1": 5.28}, "formation_energy_with_fermi_level_in_mid_gap_eV": 0.27, "growth_for_these_energies": {"favours_the_defect": "most", "chemical_potentials_from_elements_at_0_K_eV": {"Cl": -2.07, "S": -1.96}, "in_equilibrium_with": ["elemental Zn", "solid ZnCl₂ from the Materials Project"]}}, "measured": ["Measured on ZnS (phase not stated): defect level below the conduction band 0.1 eV (for Cl, donor, Cl on S site).", "Measured on ZnS (phase not stated): defect level below the conduction band 100 meV, or 0.1 eV (for Cl, donor, anion site)."], "structure": {"cell": {"a": 5.39}, "sites": [["Zn", "4a", 0, 0, 0], ["S", "4c", 0.25, 0.25, 0.25]], "relaxed_in": "r²SCAN", "starting_structure": "a measured one from the Crystallography Open Database"}, "ground_state": {"method": "r²SCAN", "program": "our DFT code", "energy_above_hull_meV_per_atom": 0, "magnetic_order": "none"}, "notes_on_the_results": {"notes": ["Aligned by the mean electrostatic potential, HSE06's valence-band top lies 0.46 eV below r²SCAN's, and its conduction-band bottom 0.20 eV above r²SCAN's, whose gap is 2.71 eV with the supercell's settings. Unless it is said below, a deep level stays put while those edges move, so its depth changes by that edge's shift.", "With r²SCAN, VASP also relaxed the states that are stable or nearly so in a larger supercell, of 128 atoms whose images lie 15.2 Å apart, and corrected them likewise. That changed their energies by −0.01 eV at +1 and −0.09 eV at −1. The results include those changes, while the structures and any other state's energy are the first cell's. Counting from the valence-band top, the first cell alone gave (+1/0) shallow, about 0.038 eV from the conduction-band bottom by a hydrogen-like model.", "The level (+1/0) is shallow: no deeper state of its electron was found by a search that began in PBEsol, and a hydrogen-like model with a calculated band mass of 0.2 free-electron masses binds it by roughly 0.038 eV.", "At a charge of +1, it has 4 Zn at 2.54 to 2.59 Å, where S had 4 Zn at 2.33 Å. At a charge of −1, it has 3 Zn at 2.30 to 2.70 Å, where S had 4 Zn at 2.33 Å, and lies 0.7 Å off the site, and one Zn atom has moved 1.1 Å off its site.", "At a charge of −1 each of the search's usual starting structures that settled in PBEsol left the extra electrons in its conduction band, which lies too low, or just below it, in an orbital that reaches far from the defect. In the perfect supercell, the best of nine other k-points puts the lowest empty level 0.56 eV higher than the usual one does. So four distorted starting structures were relaxed again at that k-point, whose total energies can't be set against the usual one's. The lowest structure that kept those electrons localised was relaxed in r²SCAN at the usual k-point, and kept them there too. Their orbital's largest share, 27%, is on one Zn. In that structure two Zn have closed up from 3.81 to 2.33 Å apart, and have 25% and 27% of the orbital.", "Cl₂ is taken as no richer than at 1000 K and 1 bar, and all else is at 0 K. With the Fermi level less than 1.41 eV above the valence-band top its energy is below zero, so it would form until it had pushed the Fermi level back.", "The level (0/−1) lies so near the conduction-band bottom that the charge −1 may not be stable. Only the nearest neighbours are listed, so longer bonds may be left out. HSE06 often makes so wide a gap too narrow, by a few tenths of an eV or, in the widest, by over 2 eV, so levels may lie further from one edge or both than is given, and one just inside the true gap may be missed. The edges' error also passes into the formation energies of charged states, and of those with a shallow or localised carrier."]}, "run_times": {"this_property": ["Our DFT code, r²SCAN single point (2 atoms, 6×6×6 k-mesh): 4 s on 4 vCPUs (AMD EPYC).", "Our DFT code, HSE06 single point (2 atoms, 6×6×6 k-mesh): 4 s on 16 vCPUs (AMD EPYC).", "Our DFT code, r²SCAN single point with band energies (2 atoms, 432 k-points, bands at 4 k-points): 3 s on 4 vCPUs (AMD EPYC).", "Our DFT code, r²SCAN DFPT Γ-point phonons, permittivity and Born charges with their ground state (2 atoms, 7×7×7 k-mesh, 7×7×7 k-mesh for the density and further k-points of its own for the field's response): 7 s on 4 vCPUs (AMD EPYC).", "pydefect, finite-size charge corrections, 17 runs: 2 to 4 s each on 4 vCPUs, summing to 40 s.", "Its runs, timed or not, include those on the perfect crystal, and any on an element, but not those behind its hull of competing phases."]}}